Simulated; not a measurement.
{"formula": "InBO2", "space_group": "P4_1", "property": "effective masses", "method": {"name": "r²SCAN without spin–orbit coupling or phonons, as the bare bands' conductivity masses, averaged over each edge's carriers at 300 K", "program": "The DFT code and BoltzTraP2 26.3.1", "known_error": "We have no test on bands as narrow as its holes', whose masses depend strongly on the functional, and whose real carriers often hop as small polarons, while in our tests the electrons' masses of 12 semiconductors were 8% off HSE06's."}, "notes": ["A carrier's mass is the harmonic mean over directions.", "The distance to the next band is the least at one k-point, among the states within 0.1 eV of the edge.", "The remaining notes are on the crystal's structure and ground state.", "The gap of an oxide of Zn, Cd, In or tetravalent Sn in r²SCAN is often half the real one."], "caution": "The crystal's structure or ground state is in some doubt; see the notes after the results.", "structure": {"cell": {"a": 7.296, "c": 9.144}, "sites": [["In", "4a", -0.0103, 0.252, 0], ["In", "4a", 0.2304, 0.2884, 0.336], ["B", "4a", 0.1357, 0.4655, 0.7729], ["B", "4a", 0.394, 0.5399, 0.6053], ["O", "4a", 0.0436, 0.5437, 0.3105], ["O", "4a", 0.1957, 0.5049, 0.6336], ["O", "4a", 0.2628, 0.427, 0.8813], ["O", "4a", 0.4311, 0.4919, 0.4537]], "relaxed_in": "r²SCAN", "starting_structure": "a calculated one from the Alexandria database"}, "values": {"electron_mass_mₑ": 0.98, "electron_masses_by_direction_mₑ": {"in the ab plane": 2.1, "along c": 0.47}, "electron_density_of_states_mass_mₑ": 1.3, "effective_density_of_conduction_states_at_300_K_per_cm3": 3.8e+19, "conduction_bottom_at": "M", "distance_to_the_next_conduction_band_eV": 0.17, "hole_mass_mₑ": 4.8, "hole_masses_by_direction_mₑ": {"in the ab plane": 11, "along c": 2.2}, "hole_density_of_states_mass_mₑ": 10, "effective_density_of_valence_states_at_300_K_per_cm3": 8.1e+20, "valence_top_at": "X", "distance_to_the_next_valence_band_eV": 0.35}, "ground_state": {"method": "r²SCAN", "program": "dft", "energy_above_hull_meV_per_atom": 76, "magnetic_order": "none"}, "notes_on_the_results": {"notes": ["The remaining notes are on the crystal's structure and ground state.", "The crystal's relaxation moved far from the starting structure."]}, "run_times": {"this_property": ["r²SCAN single point with band energies, 6 runs (32 atoms, 36 k-points): from 15 s (bands at 20 k-points) to 93 s (bands at 320 k-points) on 16 vCPUs (AMD EPYC), summing to 5.6 min.", "r²SCAN single point with band energies (32 atoms, 36 k-points, bands at 1 k-point): 22 s on 4 vCPUs (AMD EPYC).", "BoltzTraP2, band interpolation and Boltzmann transport (32 atoms, 5 bands, 634 irreducible k-points): 11 s on 4 vCPUs (AMD EPYC).", "Together these used 92 vCPU-minutes."]}}